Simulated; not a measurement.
{"formula": "LiI", "space_group": "Fm-3m", "property": "relaxed structure and ground state", "method": {"name": "optB88-vdW", "program": "VASP 6.6.1", "in_general": "The crystal is relaxed with density functional theory in VASP, a plane-wave PAW code, using optB88-vdW, a nonlocal van der Waals functional, with spin. DFT starts from a learned potential's guess (PET-MAD or PET-OMat) where that lies near the starting structure, and from the starting structure too where the guess goes far. A few collinear magnetic orders are tried wherever a moment survives, and the relaxation keeps the starting symmetry unless such an order lowers it. All this is at 0 K, for perfectly ordered crystals, without zero-point energy, spin–orbit coupling or a Hubbard U. VASP gives the energies, forces and stresses, and our own optimiser moves the atoms and the cell, with the stress corrected for the finite cutoff.", "caveats": ["Spin–orbit coupling, which is left out, may narrow this gap. In our tests on 207 iodides, pooled over methods from PBE and r²SCAN to hybrids and G₀W₀, it took 0.2 eV off the gap in the median, and up to 0.5."]}, "structure": {"cell": {"a": 5.985}, "sites": [["Li", "4a", 0, 0, 0], ["I", "4b", 0.5, 0.5, 0.5]], "relaxed_in": "optB88-vdW", "starting_structure": "a measured one from the Crystallography Open Database", "before_relaxation": {"space_group": "Fm-3m", "cell": {"a": 6}, "sites": [["Li", "4a", 0, 0, 0], ["I", "4b", 0.5, 0.5, 0.5]]}}, "values": {"volume_Å3_per_atom": 26.8, "density_g_per_cm3": 4.15, "formation_energy_eV_per_atom": -1.29, "band_gap_eV": 4.39, "least_direct_gap_eV": 4.41, "magnetic_order": "none"}, "measured": ["Measured at an unlisted temperature: a = 6.000 Å (Wyckoff, Crystal Structures, volume 1, 1963; COD 9008669). The relaxed volume is 0.8% smaller."], "notes_on_the_results": {"notes": ["Relaxed LiI: space group Fm-3m, 2 atoms in the primitive cell, 26.80 Å³ per atom, 4.15 g/cm³", "Neighbours: Li has 6 I at 2.99 Å [LiI₆ octahedron]. I has 6 Li at 2.99 Å.", "Formation energy: −1.290 eV per atom, from bcc Li (space group Im-3m) and solid I₂ (space group Cmce).", "Magnetism: no moments survive from a start with parallel spins.", "Band gap (optB88-vdW): 4.39 eV, indirect, from a point near k = (0.17, 0.17, 0) to Γ. At their nearest, the two edges' k-points lie 0.25 Å⁻¹ apart. The least direct gap is 4.41 eV, at Γ. Spin–orbit coupling, which is left out, may narrow this gap. In our tests on 207 iodides, pooled over methods from PBE and r²SCAN to hybrids and G₀W₀, it took 0.2 eV off the gap in the median, and up to 0.5. Here k is in the reciprocal axes of the conventional cell."]}, "run_times": {"this_calculation": ["VASP, optB88-vdW single point, 2 runs (2 atoms): 9 s (7×7×7 k-mesh) and 11 s (5×5×5 k-mesh, spin-polarised, light settings) on 16 vCPUs (AMD EPYC).", "The learned potential PET-OMat, finite-difference Hessian to precondition DFT's relaxation (2 atoms): 8 s on 4 vCPUs (Intel Xeon).", "VASP, optB88-vdW relaxation (2 atoms, 5×5×5 k-mesh, 3 steps): 17 s on 16 vCPUs (AMD EPYC).", "VASP, optB88-vdW single point with band energies (2 atoms, 6×6×6 k-mesh, bands at 60 k-points): 19 s on 16 vCPUs (AMD EPYC).", "Together these used 15 vCPU-minutes."]}}